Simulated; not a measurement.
{"what": "the C 1s, O 1s and Si 2p XPS lines at a defect", "defect": "interstitial C", "place": "5.7 Å into the amorphous SiO₂ from interface 1, 4H-SiC(1-100) under SiO₂", "stack": "SiO₂ on 4H-SiC(1-100)", "series": ["XPS lines: interstitial C in a stack of SiO₂ on 4H-SiC(1-100), by its depth at interface 1, 4H-SiC(1-100) under SiO₂"], "model": "The clean cell has 265 atoms and is 12.3 × 10.1 Å in the plane. It repeats 13 Å of 4H-SiC and 12 Å of amorphous SiO₂, with no vacuum. In the plane the 4H-SiC has r²SCAN's lattice constant (a = 3.078 Å). The film is one small, fully bonded network of about 2.2 g/cm³, which stands in for the glass. Interface 1 has seven Si–O, four C–Si and three C–O bonds to the film. Interface 2 has seven Si–O, five C–Si and two C–O bonds to the film. The cell is one of 48 networks that were annealed by switching bonds under a model of springs, with four H atoms on chosen sorts of site. The learned potential PET-MAD relaxed the lowest, and r²SCAN chose among eight for a low energy, a clean gap, a small field in the channel and a usual density. The cell was aged until 47 anneals and pushes with PET-MAD proposed nothing that r²SCAN put 0.01 eV lower. r²SCAN then relaxed its atoms and its period. A real interface has many local structures, and this is only one.", "method": "XPS binding energies by ΔSCF in VASP 6.6.1, with plane waves to 420 eV and PAW potentials, in the screened hybrid HSE06, the meta-GGA r²SCAN and the GGA PBEsol, each self-consistent. A binding energy is the total energy with one core electron taken from one atom, less the ground state's, with the atoms held. The valence electrons relax about the hole. The hole is spherical and has no spin, and the other core electrons are frozen, so there are no multiplets, spin–orbit splittings, satellites or widths. The structures were relaxed beforehand in our DFT code's HSE06. The runs have the one k-point (¼, ¼, ¼). The electron leaves the cell, and the hole's periodic images are removed by this study's own solution of Komsa and Pasquarello's model, with the layers' calculated optical permittivities. That leaves a lone hole at its nearest interface, with the thick layer on each side going on for ever, and with any layer of under 8.5 Å between them as it is. No layer has free carriers. The defect has the lowest form that a search found near its site, from starts that were built by rule or proposed by learned potentials. It's named as it was built, and its bonds show what it became. Only a few of the added and near atoms have a hole. Most near ones were picked for a bond to an added atom or for the largest change of their potential in our DFT code, so they aren't typical. Each charge has the spin that a search for lower electronic states found in our DFT code, and keeps it with the hole. Of the charges that stayed at the defect, those given are up to three that HSE06 has lowest as the Fermi level crosses the gap of 4H-SiC, with the one at its top, and the neutral one of a bare O vacancy. None under −4 was tried, and those over +4 only for some impurities and added protons. The defect's own images are removed by that model too, with static permittivities, and its cell is lined up with the clean stack at the far atoms. The PAW files are C, H, O and Si_GW. VASP's warning from BRMIX comes once, as a charged cell's run starts from neutral atoms' densities, and is harmless there. Where mixing didn't settle, a run went on by direct minimisation, and any error from FEXCP is that first try's.", "known_errors": "Against measurements, this study's HSE06 values (r²SCAN's at metals) were off on average by 0.32 eV (28.4%) in 55 shifts of atoms at interfaces or defects (with the right sign in 50 of the 51 of 0.3 eV or more), 0.33 eV (12.1%) in 16 shifts between layers (with the right sign in 16 of the 16 of 0.3 eV or more) and 0.42 eV (42% of a typical shift of 1 eV) in 38 lines counted from another element's or from a metal's Fermi level. Our marks are 25% with nine right signs in ten for each of the first two groups, and 0.5 eV for the third. By those, the first misses. Without GeO₂'s values, whose miss led us to change Ge's PAW file, the first group was 0.29 eV (26.6%) off, and the first misses. 49 more measured values have no calculated one. A measured peak's assignment to a bonding is itself often inferred, and some were measured on another shell, as Ga's and Ge's 3d. Of the shifts in the first two groups, O's 12 were 0.50 eV (32.1%) off; Si's 36 were 0.20 eV (10.8%) off. As a test of the frozen core, HSE06's shifts between gas molecules were set against all-electron ΔSCF in PySCF: C 1s was, on average over 6 shifts, 0.09 eV (2%) off, mostly too large; O 1s was, on average over 15 shifts, 0.02 eV (1%) off; Si 2p was, on average over 5 shifts, 0.26 eV (12%) too large. In r²SCAN, a cell of twice the area moved six shifts in three clean stacks by up to 0.04 eV (4% of a shift of 1 eV), and a 4 × 4 mesh of k-points by up to 0.01. A shift between two layers includes this model's interface dipole. Its error can only be judged from the band offsets, which have the functional's own error too. Over this study's defects the size checks average 0.02, 0.03 and 0.07 eV at charges 0, ±1 and ±2 (about 9, 3 and 6% of the initial-state changes), though far-reaching forms have none. At ±3 and ±4, where few have one, the correction for the defect's images averages 0.4 eV (25%). No higher charge has one, so those are the least sure. ", "notes": ["With the defect in charge +2, O221 lies 1.3 Å from its own site in the clean stack.", "No value is given where it wasn't run, as r²SCAN's hole had drawn electrons into an empty level. That is so in HSE06 for C266 in charge +2 and O221 in charge +2.", "No value is given where the hole pulls an empty level under the filled ones, and draws electrons into it, which sudden photoemission need not do. That is so in r²SCAN and PBEsol for C266 in charge +2, O221 in charge +2, Si179 in charge +2 and C266 in charge 0.", "No value is given where a run didn't converge or gave no result. That is so in HSE06 for Si179 in charge +2 and C266 in charge 0."], "conventions": "A shift is positive where the binding energy is higher, and counts from a layer's mean line in the clean stack: C 1s and Si 2p from that of the 4H-SiC and O 1s from that of the amorphous SiO₂. A mean line is that of the layer's regular inner atoms, with their mean initial state and the mean screening of up to three of them. A shift's initial-state part is that of the core's Kohn–Sham level in the ground state, and its final-state part is the rest, which comes from how the hole is screened. Each binding energy is calculated as a difference from the same line in a gas, and put on an absolute scale by the measured C 1s at 290.91 eV in CH₄ (as given in Huang, J. Chem. Theory Comput., 20, 7990, 2024), O 1s at 539.9 eV in H₂O (as given in Huang, J. Chem. Theory Comput., 20, 7990, 2024) and Si 2p at 107.3 eV in SiH₄ (as given in Ozaki, arXiv:1607.05544, 2016). A shift uses no measured value. The valence edge of 4H-SiC is its bulk's, at the layer's middle in the clean stack, in each functional's own bands, and a crystal's includes spin–orbit coupling. Its distance from this cell's last filled level is our DFT code's, with r²SCAN's for PBEsol. A measurement from the Fermi level is higher by that level's height over the edge. An IAO charge is an atom's charge in our DFT code's intrinsic atomic orbitals, in HSE06, without the hole. Atoms keep their numbers in the clean stack. A depth counts from the plane that divides two layers, which an interface's own atoms can lie on either side of. Both interfaces are 4H-SiC(1-100) under SiO₂. Added atoms follow the last. A change is an atom's binding energy with the defect, less its own in the clean stack. Places in Å count from the defect's centre, with z across the layers. In the model of the images the defect is three Gaussian charges of either sign, at that centre and 4 Å above and below it, which add up to its own and are fitted to the far atoms' levels. A size check is what a cell of twice the area, relaxed again, would add to a line's initial-state part, going by the potential at that atom in our DFT code's HSE06. The values don't include it.", "mean_lines_of_the_clean_stack": [{"line": "Si 2p", "layer": "4H-SiC", "inner_atoms": 40, "of_which_a_hole_counts_in_the_mean": 1, "shift_eV": "the zero", "Si 2p binding energy from the valence edge of 4H-SiC, eV": {"HSE06": 99.23, "r²SCAN": 99.6, "PBEsol": 99.8}, "standard_deviation_of_their_initial_state_shifts_in_PBEsol_eV": 0.05, "slope_of_the_layer's_initial_state_shifts_along_z_in_PBEsol_eV_per_nm": 0.02, "part of the line that is screening by the other layers, in the continuum model, eV": 0.04}, {"line": "C 1s", "layer": "4H-SiC", "inner_atoms": 40, "of_which_a_hole_counts_in_the_mean": 1, "shift_eV": "the zero", "C 1s binding energy from the valence edge of 4H-SiC, eV": {"HSE06": 281.51, "r²SCAN": 281.82, "PBEsol": 282.28}, "standard_deviation_of_their_initial_state_shifts_in_PBEsol_eV": 0.06, "slope_of_the_layer's_initial_state_shifts_along_z_in_PBEsol_eV_per_nm": 0.02, "part of the line that is screening by the other layers, in the continuum model, eV": 0.04}, {"line": "Si 2p", "layer": "amorphous SiO₂", "inner_atoms": 17, "of_which_a_hole_counts_in_the_mean": 3, "shift_eV": {"HSE06": 2.61, "r²SCAN": 2.68, "PBEsol": 2.49}, "Si 2p binding energy from the valence edge of 4H-SiC, eV": {"HSE06": 101.84, "r²SCAN": 102.28, "PBEsol": 102.3}, "standard_deviation_of_their_initial_state_shifts_in_PBEsol_eV": 0.27, "slope_of_the_layer's_initial_state_shifts_along_z_in_PBEsol_eV_per_nm": 0.3, "part of the line that is screening by the other layers, in the continuum model, eV": -0.21}, {"line": "O 1s", "layer": "amorphous SiO₂", "inner_atoms": 36, "of_which_a_hole_counts_in_the_mean": 3, "shift_eV": "the zero", "O 1s binding energy from the valence edge of 4H-SiC, eV": {"HSE06": 530.67, "r²SCAN": 531.18, "PBEsol": 531.44}, "standard_deviation_of_their_initial_state_shifts_in_PBEsol_eV": 0.18, "slope_of_the_layer's_initial_state_shifts_along_z_in_PBEsol_eV_per_nm": 0.3, "part of the line that is screening by the other layers, in the continuum model, eV": -0.16}], "the_same_atoms_in_the_clean_stack": [{"atom": "O221", "place": "4.7 Å into the amorphous SiO₂ from interface 2", "bonds_angstrom": {"Si183": 1.636, "Si179": 1.64}, "bond_angles_degrees": [137], "iao_charge": -0.91, "O 1s shift, eV": {"HSE06": 0.27, "r²SCAN": 0.27, "PBEsol": 0.27}, "parts_of_PBEsol's_shift_eV": {"initial_state": 0.24, "final_state": 0.03}}, {"atom": "Si179", "place": "4.0 Å into the amorphous SiO₂ from interface 2", "bonds_angstrom": {"O214": 1.603, "O244": 1.611, "O197": 1.621, "O221": 1.64}, "iao_charge": 1.85, "Si 2p shift, eV": {"HSE06": 2.64, "r²SCAN": 2.71, "PBEsol": 2.52}, "parts_of_PBEsol's_shift_eV": {"initial_state": 1.01, "final_state": 1.51}}], "with_the_defect": [{"charge": "+2", "net_spin_moment_mu_B": 0, "Fermi levels at which our DFT code's HSE06 has it lowest of the charges that stayed at the defect, in eV over the valence edge of 4H-SiC where that layer comes nearest, in a gap of 3.13 eV": [0.0, 0.42], "place": "5.2 Å into the amorphous SiO₂ from interface 2", "new_bonds_angstrom": {"Si179–C266": 2.0, "Si183–O256": 1.76, "O221–C266": 1.11}, "broken_bonds_angstrom": {"Si179–O221": 3.1, "Si183–O221": 3.69}, "atoms_with_a_hole": [{"atom": "C266", "which": "added", "place": "5.2 Å into the amorphous SiO₂ from interface 2", "bonds_angstrom": {"O221": 1.107, "Si179": 1.997}, "bond_angles_degrees": [175], "iao_charge": 0.37, "size_check_eV": 0.02}, {"atom": "O221", "which": "bonded to the added C", "place": "6.0 Å into the amorphous SiO₂ from interface 2", "bonds_angstrom": {"C266": 1.107}, "iao_charge": -0.03, "size_check_eV": 0.01}, {"atom": "Si179", "which": "bonded to the added C", "place": "3.9 Å into the amorphous SiO₂ from interface 2", "bonds_angstrom": {"O244": 1.565, "O214": 1.567, "O197": 1.571, "C266": 1.997}, "iao_charge": 1.77, "size_check_eV": 0.07}], "near_atoms_angstrom": {"C266": [0.0, 0.0, 0.0], "O221": [-0.6, 0.53, -0.77], "Si179": [1.21, -0.84, 1.35], "O214": [0.76, -0.04, 2.62], "O244": [2.61, -0.48, 0.75], "O197": [0.74, -2.34, 1.26], "O262": [-2.14, 0.75, 2.07], "O245": [-0.73, 2.99, 1.45], "Si171": [3.69, 0.02, -0.36], "Si183": [-2.03, 2.34, 2.1], "O260": [-3.45, -0.63, -1.47], "O227": [3.42, 1.6, -0.64], "O198": [-2.13, 1.01, -3.1], "O263": [3.41, -0.85, -1.68], "O226": [0.38, 0.62, -3.84], "O235": [0.65, -2.92, -2.66], "O239": [-1.97, -2.24, -2.75]}, "PBEsol's initial-state changes of the near atoms' lines, with no hole, eV": {"O221 1s": 5.7, "Si179 2p": 2.03, "O214 1s": 2.14, "O244 1s": 1.98, "O197 1s": 1.86, "O262 1s": 1.63, "O245 1s": 1.42, "Si171 2p": 1.12, "Si183 2p": 1.63, "O260 1s": 0.84, "O227 1s": 1.13, "O198 1s": 0.88, "O263 1s": 1.06, "O226 1s": 0.85, "O235 1s": 0.94, "O239 1s": 0.85}}, {"charge": "0", "net_spin_moment_mu_B": 0, "Fermi levels at which our DFT code's HSE06 has it lowest of the charges that stayed at the defect, in eV over the valence edge of 4H-SiC where that layer comes nearest, in a gap of 3.13 eV": [0.42, 3.13], "place": "5.7 Å into the amorphous SiO₂ from interface 1", "new_bonds_angstrom": {"Si176–C266": 1.97, "Si189–C266": 1.87, "O260–C266": 1.21}, "broken_bonds_angstrom": {"Si176–O260": 2.77, "Si189–O260": 2.73}, "atoms_with_a_hole": [{"atom": "C266", "which": "added", "place": "5.7 Å into the amorphous SiO₂ from interface 1", "bonds_angstrom": {"O260": 1.211, "Si189": 1.873, "Si176": 1.967}, "bond_angles_degrees": [118, 119, 123], "iao_charge": -0.19, "size_check_eV": 0.03}, {"atom": "O221", "which": "3.6 Å from the defect's centre", "place": "4.7 Å into the amorphous SiO₂ from interface 2", "bonds_angstrom": {"Si179": 1.637, "Si183": 1.639}, "bond_angles_degrees": [137], "iao_charge": -0.91, "O 1s shift, eV": {"HSE06": 0.1, "r²SCAN": 0.1, "PBEsol": 0.11}, "parts_of_PBEsol's_shift_eV": {"initial_state": 0.13, "final_state": -0.02}, "change_eV": {"HSE06": -0.17, "r²SCAN": -0.16, "PBEsol": -0.15}, "parts_of_PBEsol's_change_eV": {"initial_state": -0.11, "final_state": -0.04}, "size_check_eV": 0.0}, {"atom": "Si179", "which": "4.8 Å from the defect's centre", "place": "4.0 Å into the amorphous SiO₂ from interface 2", "bonds_angstrom": {"O214": 1.604, "O244": 1.611, "O197": 1.622, "O221": 1.637}, "iao_charge": 1.85, "Si 2p shift, eV": {"HSE06": 2.55, "r²SCAN": 2.62, "PBEsol": 2.44}, "parts_of_PBEsol's_shift_eV": {"initial_state": 0.95, "final_state": 1.49}, "change_eV": {"HSE06": -0.09, "r²SCAN": -0.09, "PBEsol": -0.08}, "parts_of_PBEsol's_change_eV": {"initial_state": -0.07, "final_state": -0.01}, "size_check_eV": 0.02}], "near_atoms_angstrom": {"C266": [0.0, 0.0, 0.0], "O260": [0.18, 0.33, 1.15], "Si189": [-0.01, -1.79, -0.56], "Si176": [-0.34, 1.38, -1.35], "O216": [-1.43, -1.69, -1.29], "O239": [1.27, -1.8, -1.55], "O198": [1.11, 1.66, -2.01], "O247": [-1.06, 2.64, -0.56], "O203": [-1.21, 0.83, -2.65], "O202": [-0.02, -3.02, 0.48], "O199": [0.77, 2.9, 1.12], "Si174": [-0.84, 3.13, 1.01], "O201": [-1.96, -0.42, 2.75], "O255": [-1.84, 2.21, 1.94], "O221": [2.86, 1.15, 1.8], "Si183": [1.84, 2.36, 2.21], "Si175": [-2.75, 0.98, 2.55], "Si179": [4.09, 0.33, 2.51]}, "PBEsol's initial-state changes of the near atoms' lines, with no hole, eV": {"O260 1s": 0.3, "Si189 2p": -0.57, "Si176 2p": -0.37, "O216 1s": 0.26, "O239 1s": 0.16, "O198 1s": 0.11, "O247 1s": 0.06, "O203 1s": 0.03, "O202 1s": -0.05, "O199 1s": -0.17, "Si174 2p": -0.18, "O201 1s": -0.11, "O255 1s": -0.1, "O221 1s": -0.11, "Si183 2p": -0.08, "Si175 2p": -0.11}}], "agreement_of_the_functionals_on_the_changes": {"margin": 0.1, "all methods": {"on_each_atom's_sign": {"agree": 1, "disagree": 0, "too_close_to_tell": 1}, "on_each_pair's_order": {"agree": 0, "disagree": 0, "too_close_to_tell": 1}}, "r²SCAN against HSE06": {"on_each_atom's_sign": {"agree": 1, "disagree": 0, "too_close_to_tell": 1}, "on_each_pair's_order": {"agree": 0, "disagree": 0, "too_close_to_tell": 1}, "mean_difference": 0.005, "mean_absolute_difference_as_percent_of_the_mean_size": 3.8, "mean_absolute_difference_in_changes_between_atoms_as_percent_of_their_mean_size": null}, "PBEsol against HSE06": {"on_each_atom's_sign": {"agree": 1, "disagree": 0, "too_close_to_tell": 1}, "on_each_pair's_order": {"agree": 0, "disagree": 0, "too_close_to_tell": 1}, "mean_difference": 0.015, "mean_absolute_difference_as_percent_of_the_mean_size": 11.5, "mean_absolute_difference_in_changes_between_atoms_as_percent_of_their_mean_size": null}}, "median minutes for one hole on 32 CPUs, with each functional starting from the last one's orbitals": {"PBEsol": 3.0, "r²SCAN": 3.5, "HSE06": 17.1}, "run_times": ["single points of the ground state in VASP, in PBEsol, then r²SCAN, then HSE06, 3 runs (265 to 266 atoms): 1,903 to 2,456 s each on 32 vCPUs (AMD EPYC, Intel Xeon).", "single points with a core hole in VASP, in PBEsol, then r²SCAN, then HSE06, 13 runs (265 to 266 atoms): 1,020 to 4,919 s each on 32 vCPUs (AMD EPYC, Intel Xeon).", "single points with a core hole in VASP, in PBEsol, then r²SCAN, 3 runs (266 atoms): 1,337 to 2,323 s each on 32 vCPUs (AMD EPYC)."]}